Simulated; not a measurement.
{"formula": "LaPdBi", "space_group": "F-43m", "property": "the elastic constants, and the bulk, shear and Young's moduli, in a hybrid", "method": {"name": "small strains in a hybrid, starting from the crystal as relaxed in PBE0", "program": "dft", "run_in": "PBE0", "as_run": ["The DFT code strained the relaxed crystal in PBE0. Its stresses are corrected for a coarse k-mesh by runs of r²SCAN."], "in_general": "The crystal is strained slightly along each independent direction, in the hybrid that relaxed it and its own magnetic order. Each cell's atoms are relaxed on a coarse k-mesh, and r²SCAN's change of stress on a fine one corrects for that, except in a magnetic or correlated insulator, or where a strain nearly closes r²SCAN's gap. The moduli are Hill's means at 0 K. The DFT code relaxes the crystal and each strained cell's atoms, and gives the stresses. Our own scripts combine them and fit the constants.", "caveats": ["Those differ slightly, which adds to the error of any difference between the runs, and can by itself fail a check."]}, "notes": ["The DFT code strained the relaxed crystal in PBE0. Its stresses are corrected for a coarse k-mesh by runs of r²SCAN."], "structure": {"cell": {"a": 6.908}, "sites": [["La", "4a", 0, 0, 0], ["Pd", "4c", 0.25, 0.25, 0.25], ["Bi", "4b", 0.5, 0.5, 0.5]], "relaxed_in": "PBE0", "starting_structure": "a calculated one from the Materials Project"}, "values": {"bulk_modulus_in_GPa": 77, "shear_modulus_in_GPa": 38, "Young's_modulus_in_GPa": 97}, "notes_on_the_results": {"notes": ["Elastic constants in GPa (atoms relaxed under strains of about 1%): C₁₁ = 136, C₁₂ = 47.1, C₄₄ = 33.9.", "A polycrystal, by Hill's mean: bulk modulus 76.6 GPa, shear modulus 37.7 GPa, Young's modulus 97.1 GPa, Poisson's ratio 0.29.", "Held at the hybrid's lattice and not its own, and with its atoms relaxed, r²SCAN gives a bulk modulus of 78.6 GPa and a shear modulus of 35.4 GPa."]}, "run_times": {"this_calculation": ["r²SCAN relaxation in a fixed cell for the elastic constants (3 atoms, 15×15×15 k-mesh, 1 step): 31 s on 4 vCPUs (Intel Xeon).", "r²SCAN relaxation in a fixed cell for the elastic constants, 2 runs (3 atoms, 15×15×15 k-mesh): 39 s (4 steps) and 49 s (5 steps) on 16 vCPUs (AMD EPYC).", "PBE0 relaxation in a fixed cell for the elastic constants, 2 runs (3 atoms, 5×5×5 k-mesh, 1 step): 8 to 15 s each on 16 vCPUs (AMD EPYC).", "r²SCAN single point for the elastic constants, 2 runs (3 atoms, 5×5×5 k-mesh): 10 to 11 s each on 4 vCPUs (Intel Xeon).", "r²SCAN single point for the elastic constants, 2 runs (3 atoms, 15×15×15 k-mesh): 72 to 76 s each on 4 vCPUs (Intel Xeon).", "Together these used 43 vCPU-minutes."]}}